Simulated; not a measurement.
{"formula": "Ag2GeSiS4", "space_group": "Pmn2_1", "property": "refractive index and optical absorption", "method": {"name": "r²SCAN by independent particles, moved to HSE06's gap, without excitons, local fields, phonons or spin–orbit coupling", "program": "dft", "known_error": "In our tests on 54 crystals with direct gaps over 1.2 eV, it missed the refractive index measured below the gap by 3% on average, while Abbe numbers were about a quarter too high, and absorption near the edge was often only half the measured."}, "notes": ["The onsets share the error of HSE06's gap. In our tests on 80 compounds of Cu or Ag, HSE06 missed the measured gap by 0.35 eV on average, and was usually too narrow.", "Coordinates of k are in the reciprocal axes of the conventional cell.", "The remaining notes are on the crystal's structure and ground state.", "r²SCAN puts Cu's and Ag's filled d levels too high, so such a compound's gap is typically 0.6 to 1.1 eV too narrow, and can close."], "caution": "Some of these results are doubtful; see the notes after them.", "structure": {"cell": {"a": 8.786, "b": 6.511, "c": 6.09}, "sites": [["Ag", "4b", 0.2518, 0.1948, 0], ["Ge", "2a", 0, 0.2856, 0.4673], ["Si", "2a", 0, 0.6555, 0.9978], ["S", "2a", 0, 0.3481, 0.8667], ["S", "2a", 0, 0.6392, 0.3556], ["S", "4b", 0.2039, 0.8063, 0.9109]], "relaxed_in": "r²SCAN", "starting_structure": "a calculated one from the Alexandria database"}, "values": {"refractive_index_at_long_wavelengths": 2.62, "electronic_permittivity": 6.87, "refractive_index_at_589_nm": 2.85, "refractive_index_at_589_nm_by_polarisation": {"along a": 3.2, "along b": 2.59, "along c": 2.73}, "birefringence_at_long_wavelengths": 0.398, "birefringence_at_589_nm": 0.606, "abbe_number": null, "onset_of_direct_absorption_at_1_per_μm_eV": 2.97, "onset_above_band_gap_eV": 0.45, "onset_of_direct_absorption_at_10_per_μm_eV": 3.05, "direct_absorption_at_589_nm_per_μm": 0, "efficiency_of_an_ideal_solar_cell_0.5_μm_thick_by_direct_absorption_percent": 4.3}, "ground_state": {"method": "r²SCAN", "program": "dft", "energy_above_hull_meV_per_atom": 40, "magnetic_order": "none"}, "notes_on_the_results": {"notes": ["Every transition is moved up by 0.69 eV, which makes the least direct gap 2.86 eV, as in HSE06. The band gap in HSE06 is 2.52 eV, and without phonons nothing is absorbed between the two.", "The transition across r²SCAN's least direct gap, at the zone-boundary point k = (0, 0.5, 0), is forbidden or nearly so: its Kane energy 2|p|²/m is under 0.01 eV. The first transition at that point whose mean Kane energy is 1 eV or more lies 1.14 eV higher.", "Some polarisation reaches 1 per μm at 2.94 eV, and at 3.04 eV all of them do, a spread of 0.10 eV. By axis, it is first reached at 2.94 eV along a, 3.03 eV along b and 3.04 eV along c.", "Up to 10 eV, the mean ε₂, smoothed, has peaks of 7.1 at 3.5 eV and 8.6 at 5.7 eV.", "The mean index rises by 0.2417 from 656 to 486 nm, for an Abbe number of 7.7, which doesn't count, since with phonons the crystal would absorb some of that light across its indirect gap.", "Sunlight (AM1.5G) offers 6.0 mA/cm² above the band gap of 2.52 eV, of which a film 500 nm thick on a mirror, with no reflection at its front, absorbs 2.1 by direct transitions. With only the radiative loss of a perfect absorber with that gap, a film's efficiency would be 4.3%. With so indirect a gap a real film also absorbs with a phonon's help, as silicon does, and could be far more efficient."]}, "run_times": {"this_property": ["HSE06 single point with band energies (16 atoms, 36 k-points, bands at 9 k-points): 68 s on 16 vCPUs (AMD EPYC).", "r²SCAN single point with independent-particle optics, 2 runs (16 atoms, 72 k-points): 38 s (1 k-point for the optics, 27 empty bands) and 12 min (66 empty bands) on 4 vCPUs (AMD EPYC).", "Together these used 68 vCPU-minutes."]}}